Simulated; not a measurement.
{"formula": "Si", "space_group": "Fd-3m", "property": "point defect", "of": {"defect": "Au on Si's site"}, "method": {"name": "r²SCAN supercell at one k-point, searched from several starting structures in PBEsol, corrected for its size, and set against HSE06's band edges, with the energies from a larger supercell of 256 atoms", "program": "VASP 6.6.1, with our DFT code for the band edges and the permittivity, and pydefect 0.10.1 for the correction", "known_error": "This sort of defect wasn't checked systematically, but donors' levels deeper than 0.1 eV were 0.4 eV from measured ones on average, and anion vacancies' 0.6 eV; formation energies were 0.5 eV off for Schottky and Frenkel pairs, nearly all in halides, and a like calculation of neutral oxygen vacancies was 0.8 eV off; those tests had no larger supercell. None of our checks against measurement used the larger supercell that is used here, or its k-point."}, "notes": ["Where Au has a partly filled d or f shell, its levels are less sure, since r²SCAN misplaces such a shell."], "caution": "Some of these results are doubtful; see the notes after them.", "structure": {"origin_choice": 2, "cell": {"a": 5.444}, "sites": [["Si", "8a", 0.125, 0.125, 0.125]], "relaxed_in": "r²SCAN", "starting_structure": "a measured one from the Crystallography Open Database"}, "values": {"host_band_gap_eV": 1.15, "stable_charges": null, "transition_levels": [{"charges": "+1/0", "above_valence_band_eV": null, "below_conduction_band_eV": null}, {"charges": "0/-1", "above_valence_band_eV": null, "below_conduction_band_eV": null}], "formation_energy_with_fermi_level_at_valence_band_top_eV": {"+1": null, "0": null, "-1": 2.52, "-2": 3.78, "-3": 5.32}, "formation_energy_with_fermi_level_in_mid_gap_eV": null, "growth_for_these_energies": {"favours_the_defect": "most", "chemical_potentials_from_elements_at_0_K_eV": {"Au": -0.02, "Si": 0.0}, "in_equilibrium_with": ["solid Au₄Si from OQMD"]}, "unpaired_electrons": {"+1": null, "0": 1, "-1": 0}}, "ground_state": {"method": "r²SCAN", "program": "our DFT code", "energy_above_hull_meV_per_atom": 0, "magnetic_order": "none"}, "notes_on_the_results": {"notes": ["Charges from +1 to −3 were calculated, in a supercell of 54 atoms whose images lie 11.5 Å apart. There, at one mean-value k-point, away from Γ, VASP relaxed 16 defect structures with PBEsol, and then, with r²SCAN, the best at each charge that the defect held. A relaxation stops, often at its first step in the second functional, once it is predicted to gain under 4 meV more in the first or 8 meV in the second, and that gain is counted. One that runs out of steps may have up to 50 meV left. The size correction (after Kumagai and Oba) uses a static permittivity of 11.7.", "Aligned by the mean electrostatic potential, HSE06's valence-band top lies 0.27 eV below r²SCAN's, and its conduction-band bottom 0.09 eV above r²SCAN's, whose gap is 0.79 eV with the supercell's settings. Unless it is said below, a deep level stays put while those edges move, so its depth changes by that edge's shift.", "With r²SCAN, VASP also relaxed the states that come within 1 eV of being stable in a larger supercell, of 256 atoms whose images lie 18.9 Å apart, and corrected them likewise. That changed their energies by +0.37 eV at +1, +0.39 eV at 0, +0.31 eV at −1, +0.06 eV at −2 and −0.43 eV at −3. That cell is body-centred cubic, and its one k-point, the zone's corner P, at (¼, ¼, ¼), keeps the whole symmetry of a tetrahedral site. The first cell's k-point doesn't, and so it splits degenerate levels, and can lower a defect's energy and distort it falsely. So a distortion that is described here may be partly or wholly false. The results include those changes, while the structures and the energy of any state that wasn't run there are the first cell's. Counting from the valence-band top, the first cell alone gave (+1/0) at 0.44 eV; (0/−1) at 0.81 eV. Not all of that is settled. A still larger cell might move the formation energy by up to as much again, either way.", "At so high a charge as −3, the larger supercell isn't known to be more accurate than the first, so what rests on its change there is less sure.", "Only one spin was run at each charge in the larger supercell. At a charge of +1, a state with more unpaired electrons may lie as low there or lower, and would then move any level beside that charge.", "At a charge of −1, it has 4 Si at 2.35 to 2.38 Å, where Si had 4 Si at 2.36 Å. At a charge of 0, with one unpaired electron, it has 4 Si at 2.36 to 2.43 Å, where Si had 4 Si at 2.36 Å. At a charge of +1, it has 4 Si at 2.37 to 2.47 Å, where Si had 4 Si at 2.36 Å.", "No figures are given for its capture of an electron at a charge of +1, since the atoms' relaxation between the two charges was calculated only in the first supercell, whose k-point can distort them falsely.", "This method gives each carrier all of its band edge's move from r²SCAN to HSE06, or none of it, though a carrier may really take a part. Carriers that several atoms near the defect share, or that spread widely only in the larger supercell, are given none, which may leave the calculated state too low at a charge of +1 and 0. So the energy at a charge of +1 or 0 turns on that, and isn't settled. That leaves the list of stable charges and the levels (+1/0) and (0/−1) unsettled.", "These numbers aren't settled, and are only for information. The charges that came out stable are +1, 0 and −1. With the Fermi level at the valence-band top, the formation energy came out at 1.34 eV at a charge of +1 and 1.79 eV at 0. Counted from the valence-band top, the runs put the level (+1/0) at 0.45 eV and the level (0/−1) at 0.73 eV. In mid-gap the formation energy came out at 1.79 eV.", "At a charge of −2 and −3, where it isn't stable, the last carriers may be the band's own, which only so small a cell holds near the defect. Each charge's spin was chosen in PBEsol, at a k-point that splits degenerate levels, so a higher one may be the true one. Only the nearest neighbours are listed, so longer bonds may be left out.", "The remaining notes are on the crystal's structure and ground state.", "At its size, the gap in r²SCAN is typically 20 to 40% too narrow, by our tests, and can be under half the real one."]}, "run_times": {"this_property": ["Our DFT code, r²SCAN single point (2 atoms, 6×6×6 k-mesh): 5 s on 4 vCPUs (Intel Xeon).", "Our DFT code, HSE06 single point with band energies (2 atoms, 7×7×7 k-mesh, bands at 3 k-points): 4 s on 16 vCPUs (Intel Xeon).", "Our DFT code, r²SCAN single point with band energies (2 atoms, 432 k-points, bands at 4 k-points): 5 s on 4 vCPUs (Intel Xeon).", "Our DFT code, r²SCAN DFPT Γ-point phonons, permittivity and Born charges with their ground state (2 atoms, 7×7×7 k-mesh, 12×12×12 k-mesh for the density and further k-points of its own for the field's response): 14 s on 4 vCPUs (Intel Xeon).", "pydefect, finite-size charge corrections, 22 runs: 2 to 5 s each on 4 vCPUs, summing to 55 s.", "Its runs, timed or not, include those on the perfect crystal, and any on an element, but not those behind its hull of competing phases."]}}